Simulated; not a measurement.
{"formula": "ZrNbO4", "space_group": "Cmmm", "property": "effective masses", "method": {"name": "r²SCAN without spin–orbit coupling or phonons, as the bare bands' conductivity masses, averaged over each edge's carriers at 300 K", "program": "The DFT code and BoltzTraP2 26.3.1", "known_error": "We have no test on magnets, whose masses depend strongly on the functional."}, "notes": ["A carrier's mass is the harmonic mean over directions.", "The distance to the next band is the least at one k-point, among the states within 0.1 eV of the edge.", "The masses are averaged over magnetic domains.", "The moments are held in their order, which a real crystal may have lost at 300 K. Another order, even of nearly the same energy, can halve or double a heavy mass.", "The remaining notes are on the crystal's structure and ground state.", "r²SCAN can choose the wrong magnetic order, or give one to a crystal that really has none."], "caution": "Some of these results are doubtful; see the notes after them.", "values": {"electron_mass_mₑ": 1.0, "electron_masses_by_direction_mₑ": {"along b": 0.65, "along c": 1.4, "along a": 1.6}, "electron_density_of_states_mass_mₑ": 1.1, "effective_density_of_conduction_states_at_300_K_per_cm3": 3e+19, "distance_to_the_next_conduction_band_of_its_spin_eV": 0.13, "hole_mass_mₑ": 1.5, "hole_masses_by_direction_mₑ": {"along c": 0.62, "along b": 4.0, "along a": 7.2}, "hole_density_of_states_mass_mₑ": 3.6, "effective_density_of_valence_states_at_300_K_per_cm3": 1.7e+20, "distance_to_the_next_valence_band_of_its_spin_eV": "over 3"}, "structure": {"cell": {"a": 6.793, "b": 6.861, "c": 3.2}, "sites": [["Zr", "2a", 0, 0, 0], ["Nb", "2c", 0.5, 0, 0.5], ["O", "4h", 0.1993, 0, 0.5], ["O", "4i", 0, 0.3077, 0]], "relaxed_in": "r²SCAN", "starting_structure": "a calculated one from the Alexandria database"}, "ground_state": {"method": "r²SCAN", "program": "dft", "energy_above_hull_meV_per_atom": 105, "magnetic_order": "antiferromagnetic"}, "notes_on_the_results": {"notes": ["Holes: 0.62 mₑ along c, 3.97 along b and 7.24 along a, with a harmonic mean of 1.51. Their density-of-states mass, with all bands and valleys, is 3.57 mₑ. At the edge's own wavevector, the next band of its spin lies 4.34 eV lower. Among the states within 0.1 eV of the edge, that vertical distance falls to about 3.82 eV.", "The gap of these bands, 0.15 eV, is well under HSE06's, 1.34, but HSE06 can overstate the gaps of such compounds, so either may be the nearer.", "The real crystal may be a metal, without these band edges.", "The magnetic cell is twice as large as the crystal's primitive cell. That folds the bands, so the next band can be the same one, brought from another wavevector.", "The remaining notes are on the crystal's structure and ground state.", "Another structure of this formula, one from the Materials Project in space group C2/c, lies 26 meV per atom below the crystal.", "In its magnetic order, a distortion strains the crystal by up to 0.8% and shifts atoms by up to 0.05 Å, which is averaged out in the structure that is given.", "Without a U, the gap in r²SCAN of a compound with moments on an open d shell can be several times too narrow."]}, "run_times": {"this_property": ["r²SCAN single point with band energies, 5 runs (12 atoms, 576 k-points, spin-polarised): from 22 s (bands at 95 k-points) to 47 s (bands at 320 k-points) on 16 vCPUs (Intel Xeon), summing to 3.1 min.", "BoltzTraP2, band interpolation and Boltzmann transport (12 atoms, 10 bands, 605 irreducible k-points): 10 s on 4 vCPUs (AMD EPYC).", "Together these used 51 vCPU-minutes."]}}